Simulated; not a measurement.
{"formula": "Mg5ZnCl12", "space_group": "C2/m", "property": "band gap", "method": {"name": "HSE06, without phonons or spin–orbit coupling, but for the values that name the coupling", "program": "dft"}, "notes": ["Whether the gap is direct is left open, since the calculated cell is nearly 3 copies of a smaller one, whose bands it folds together."], "values": {"band_gap_eV": 6.51, "gap_type": null, "least_direct_gap_eV": null, "band_gap_with_spin_orbit_eV": 6.5}, "structure": {"cell": {"a": 6.248, "b": 10.822, "c": 11.846, "beta": 100.13}, "sites": [["Mg", "2a", 0, 0, 0], ["Mg", "4g", 0, 0.3334, 0], ["Mg", "4h", 0, 0.1667, 0.5], ["Zn", "2d", 0, 0.5, 0.5], ["Cl", "4i", 0.2099, 0, 0.6169], ["Cl", "4i", 0.3725, 0, 0.1177], ["Cl", "8j", 0.2035, 0.3355, 0.6169], ["Cl", "8j", 0.1273, 0.1667, 0.8821]], "relaxed_in": "r²SCAN+rVV10", "starting_structure": "a calculated one from the Alexandria database"}, "ground_state": {"method": "r²SCAN+rVV10", "program": "dft", "energy_above_hull_meV_per_atom": 4, "band_gap_eV": 5.69, "magnetic_order": "none"}, "notes_on_the_results": {"notes": ["The gap with spin–orbit coupling is HSE06's, less the 0.01 eV that the coupling takes from the gap in r²SCAN on this structure."], "on_the_method": {"known_error": "In our tests on 19 halides to which it gave over 6 eV, HSE06 was 2 eV narrower than the measured gap on average."}}, "run_times": {"this_property": ["HSE06 single point with band energies (18 atoms, 18 k-points, bands at 6 k-points): 14 s on 16 vCPUs (AMD EPYC).", "r²SCAN single point (18 atoms, 32 k-points): 10 s on 4 vCPUs (Intel Xeon).", "r²SCAN single point (18 atoms, 108 k-points): 9 s on 16 vCPUs (Intel Xeon).", "r²SCAN single point with band energies (18 atoms, 32 k-points, bands at 72 k-points): 14 s on 16 vCPUs (Intel Xeon).", "r²SCAN single point with band energies (18 atoms, 32 k-points, bands at 10 k-points): 10 s on 4 vCPUs (AMD EPYC).", "r²SCAN+SOC single point with band energies (18 atoms, 32 k-points, with a search for the band edges over many further k-points): 11 s on 16 vCPUs (AMD EPYC).", "Together these used 14 vCPU-minutes.", "Of these, the runs added for a study of the band edges with spin–orbit coupling (methods run: r²SCAN, r²SCAN+SOC) used 10 vCPU-minutes.", "A calculation may also rest on runs that weren't added for it."]}}